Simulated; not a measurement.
{"formula": "CuRhBr6", "space_group": "C2/m", "property": "relaxed structure and formation energy", "method": {"name": "r²SCAN+rVV10", "program": "dft", "known_error": "On layered crystals in our tests, it missed measured formation enthalpies by 0.08 eV per atom and volumes by 1.9% on average. Its competing phases and elements may have used any of our builds. Put on one zero, their energies agreed within 0.13 meV per atom in nine of ten, but about one magnetic run in fifty ended in another state."}, "notes": ["The hull is built from a list of measured and predicted phases of these elements, in the same method. Most of those were relaxed by a learned potential and then loosely by DFT, which in a few left the potential's cell as it was.", "In our tests the cohesive energies of 22 transition metals missed by 0.4 eV per atom on average, and a compound carries its elements' errors in proportion.", "The states at the Fermi level are averaged over about 0.1 eV.", "A label such as Br1 counts that element's sites, in the structure's order.", "The formation energy is relative to fcc Cu, fcc Rh and solid Br₂.", "Our list of phases has no other structure of this formula, so none was compared.", "r²SCAN binds monovalent Cu in halides too weakly against divalent Cu and the metal, by 0.3 to 0.5 eV for each Cu atom in our tests against measurement. So it makes the real CuCl, CuBr and CuI unstable, and halides with less Cu too stable.", "Without a U, r²SCAN+rVV10 can turn an insulating oxide or halide with moments into a metal.", "r²SCAN+rVV10 can give a metal moments that are too large, or that the real one lacks, and can choose the wrong order."], "caution": "Some of these results are doubtful; see the notes after them.", "structure": {"cell": {"a": 6.509, "b": 10.686, "c": 6.503, "beta": 114.49}, "sites": [["Cu", "2a", 0, 0, 0], ["Rh", "2d", 0, 0.5, 0.5], ["Br", "4i", 0.2806, 0, 0.7288], ["Br", "8j", 0.239, 0.158, 0.2448]], "relaxed_in": "r²SCAN+rVV10", "before_relaxation": {"source": "a calculated one from the Alexandria database", "space_group": "C2/m", "cell": {"a": 7.036, "b": 10.693, "c": 7.103, "beta": 118.86}, "sites": [["Cu", "2a", 0, 0, 0], ["Rh", "2d", 0, 0.5, 0.5], ["Br", "4i", 0.306, 0, 0.7121], ["Br", "8j", 0.2326, 0.1564, 0.2463]]}}, "values": {"formation_energy_eV_per_atom": -0.367, "energy_above_hull_meV_per_atom": 73, "cohesive_energy_eV_per_atom": 2.72, "band_gap_eV": 0.0, "states_at_fermi_level_per_eV_per_atom": 0.6, "unenhanced_sommerfeld_coefficient_mJ_per_K2_per_mol_of_atoms": 1.41, "density_g_per_cm3": 5.21, "volume_Å3_per_atom": 25.73, "magnetic_order": "antiferromagnetic", "kind_of_order_is_decided_in_this_method": false, "net_moment_μB_per_formula_unit": 0.0, "dimensions_of_bonding": 2, "is_polar": false, "nearest_neighbours_Å": {"Cu–Br": 2.4, "Rh–Br": 2.45}, "neighbours": {"Cu": "6 Br (4 at 2.40 and 2 at 3.02 Å) [CuBr₆ octahedron, uneven bonds]", "Rh": "6 Br (2 at 2.45 and 4 at 2.48 Å) [RhBr₆ octahedron, angles 86 to 94°]", "Br1": "1 Rh at 2.45 Å and 1 Cu at 3.02 Å (Rh–Br–Cu 179°)", "Br2": "1 Cu at 2.40 Å and 1 Rh at 2.48 Å (Cu–Br–Rh 92°)"}, "shortest_distances_of_other_pairs_Å": {"Cu–Rh": 3.52}, "lowest_mixture_of_other_formulas": [{"formula": "RhBr3", "space_group": "C2/m", "share_of_atoms": 0.5, "formation_energy_eV_per_atom": -0.563, "structure_is_from": "the Materials Project"}, {"formula": "CuBr2", "space_group": "C2/m", "share_of_atoms": 0.375, "formation_energy_eV_per_atom": -0.422, "structure_is_from": "the Materials Project"}, {"formula": "Br2", "share_of_atoms": 0.125}], "energy_above_that_mixture_meV_per_atom": 73}, "notes_on_the_results": {"notes": ["DFT reaches this structure both by itself and after a learned potential has taken the relaxation's first steps. No distortion of lower symmetry was looked for, except any that an order of spins or orbitals brings, so the crystal may be unstable against one.", "Through its 6 Br, Cu shares edges with 2 Rh, and corners with 2 Rh. Through its 6 Br, Rh shares edges with 2 Cu, and corners with 2 Cu.", "The strongest bonds, judged by their lengths, form layers, and the shortest contact between those is Br–Br at 3.66 Å.", "The magnetic order is undecided, since the lowest states are too close to rank with confidence."]}, "run_times": {"relaxation_and_ground_state": ["The learned potential PET-MAD, first guess at the structure, which DFT may not use (8 atoms): 13 s on 4 vCPUs (AMD EPYC).", "r²SCAN+rVV10 single point, 13 runs (8 atoms): from 12 s (100 k-points, light settings) to 23 s (100 k-points, spin-polarised, light settings) on 4 vCPUs (Intel Xeon), summing to 4.2 min.", "r²SCAN+rVV10 single point, 12 runs (spin-polarised, light settings): from 8 s (8 atoms, 128 k-points) to 24 s (16 atoms, 48 k-points) on 16 vCPUs (Intel Xeon), summing to 3.1 min.", "r²SCAN+rVV10 relaxation, 5 runs (spin-polarised): from 10 s (8 atoms, 84 k-points, 2 steps) to 77 s (16 atoms, 224 k-points, 5 steps) on 16 vCPUs (Intel Xeon), summing to 3.0 min.", "r²SCAN+rVV10 single point with band energies (16 atoms, 224 k-points, bands at 156 k-points, spin-polarised): 2.2 min on 16 vCPUs (Intel Xeon).", "Together these used 2.5 vCPU-hours."]}}